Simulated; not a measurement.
{"formula": "Co13Ga9", "space_group": "C2/m", "property": "magnetic ground state among collinear orders", "method": {"name": "r²SCAN", "program": "dft", "known_error": "On metals of V to Ni other than oxides and halides in our tests, it told rightly whether a magnet has a net moment or is an antiferromagnet in 82 of 96, made strong magnets' net moments 14% too large on average, and gave moments to 13 of 22 that have no magnetic order. Its competing phases and elements may have used any of our builds. Put on one zero, their energies agreed within 0.13 meV per atom in nine of ten, but about one magnetic run in fifty ended in another state."}, "notes": ["The moments are spins alone, and a site's is that within a sphere whose radius is about 0.4 of its atom's shortest bond.", "A label such as Co1 counts that element's sites, in the structure's order.", "Moments that are too large can reverse the polarisation's sign, as they do in iron.", "r²SCAN puts the magnetic metals Cr, Fe and Co too low in energy beside many of their compounds, so one that has been made can seem unstable, most of all where that element is among its competing phases.", "In our tests r²SCAN made most magnetic metals' net moments too large, a few by over half. A weak moment can be several times too large, and even a large one may not be real."], "caution": "Some of these results are doubtful; see the notes after them.", "values": {"magnetic_order": "ferromagnetic", "kind_of_order_is_decided_in_this_method": true, "net_moment_μB_per_formula_unit": 15.3, "magnetisation_T": 0.66, "site_moments_μB": {"Co1": 2.02, "Co2": 2.05, "Co3": 1.03, "Co4": 0.94, "Co5": 1.16, "Co6": 1.14, "Ga1": -0.05, "Ga2": -0.04, "Ga3": -0.04, "Ga4": -0.04}, "spin_polarisation_at_fermi_level_percent": -29, "list_of_orders": [{"order": "parallel spins", "energy_meV_per_magnetic_atom": 0}, {"order": "spins opposed in all of the Co1–Co4 pairs at 2.45 Å, none of the Co2–Co6 pairs at 2.47 Å and none of the Co1–Co6 pairs at 2.48 Å (0.8 to 2.1 μB on only 85% of the Co)", "energy_meV_per_magnetic_atom": 25}, {"order": "spins opposed in half of the Co2–Co3 pairs at 2.44 Å, none of the Co1–Co4 pairs at 2.45 Å, half of the Co2–Co6 pairs at 2.47 Å and none of the Co1–Co6 pairs at 2.48 Å", "energy_meV_per_magnetic_atom": 31}]}, "structure": {"cell": {"a": 9.77, "b": 7.942, "c": 8.465, "beta": 125.25}, "sites": [["Co", "2a", 0, 0, 0], ["Co", "4f", 0.25, 0.25, 0.5], ["Co", "4h", 0, 0.2392, 0.5], ["Co", "4i", 0.2455, 0, 0.9891], ["Co", "4i", 0.2472, 0, 0.6705], ["Co", "8j", 0.0061, 0.2545, 0.8349], ["Ga", "2b", 0, 0.5, 0], ["Ga", "4i", 0.023, 0, 0.332], ["Ga", "4i", 0.4794, 0, 0.6407], ["Ga", "8j", 0.2463, 0.2294, 0.1778]], "relaxed_in": "r²SCAN", "starting_structure": "a guess, made by putting other elements into another crystal's structure, and relaxing or resizing it with learned potentials"}, "ground_state": {"method": "r²SCAN", "program": "dft", "energy_above_hull_meV_per_atom": 46}, "notes_on_the_results": {"notes": ["By their coarse meshes of k-points, the list's energies can be several meV off.", "The polarisation is averaged over about 0.1 eV, and is negative since it favours the minority spin.", "This is the lowest state found from 31 collinear starts. The list's distances and energies, per Co, are from rougher runs with fewer k-points, on the structure relaxed from parallel spins. With the two compared states relaxed and with the full k-points, the best other state lies 18.3 meV per Co higher. The list leaves out further states, from +33 up."]}}